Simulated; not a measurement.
{"formula": "Bi2S3", "space_group": "Pnma", "property": "relaxed structure and ground state", "method": {"name": "HSEsol", "program": "dft", "in_general": "The crystal is relaxed with density functional theory in a plane-wave PAW code, using HSEsol, a hybrid of PBEsol with a quarter of exact exchange at short range, with spin. DFT starts from a learned potential's guess (PET-MAD or PET-OMat) where that lies near the starting structure, and from the starting structure too where the guess goes far. A few collinear magnetic orders are tried wherever a moment survives, and the relaxation keeps the starting symmetry unless such an order lowers it. All this is at 0 K, for perfectly ordered crystals, without zero-point energy, spin–orbit coupling, a Hubbard U or long-range dispersion forces. Here r²SCAN relaxes each crystal first and searches its magnetic orders. HSEsol then relaxes it again on a coarser k-mesh, and its energy is corrected to the usual mesh by the change that r²SCAN shows between the two. In HSE06, where we tested it, that leaves an error of about 2 meV per atom in an insulator, and up to 20 in a metal. Where both functionals give a crystal no moments and a gap of over 0.15 eV, and r²SCAN shows that the coarser mesh displaces its structure, that is corrected in the same way.", "caveats": ["Spin–orbit coupling, which is left out, may narrow this gap. In our tests on 266 insulators with bismuth, pooled over methods from PBE and r²SCAN to hybrids and G₀W₀, it took 0.45 eV off the gap in the median, and up to 1.7.", "HSEsol keeps HSE06's screening length, which HSE06's authors chose partly by its agreement with 13 solids' measured band gaps, and this crystal may have been among them."]}, "structure": {"cell": {"a": 11.32, "b": 3.948, "c": 11.012}, "sites": [["Bi", "4c", 0.017, 0.25, 0.1753], ["Bi", "4c", 0.34, 0.25, 0.9689], ["S", "4c", 0.0477, 0.25, 0.628], ["S", "4c", 0.2134, 0.25, 0.3086], ["S", "4c", 0.3775, 0.25, 0.5572]], "relaxed_in": "HSEsol", "starting_structure": "a measured one from the Crystallography Open Database", "before_relaxation": {"space_group": "Pnma", "cell": {"a": 11.354, "b": 3.991, "c": 11.188}, "sites": [["Bi", "4c", 0.0167, 0.25, 0.1744], ["Bi", "4c", 0.3408, 0.25, 0.9659], ["S", "4c", 0.0492, 0.25, 0.6287], ["S", "4c", 0.2171, 0.25, 0.308], ["S", "4c", 0.3752, 0.25, 0.5575]]}}, "values": {"volume_Å3_per_atom": 24.61, "density_g_per_cm3": 6.94, "formation_energy_eV_per_atom": -0.382, "band_gap_eV": 1.97, "least_direct_gap_eV": 1.98, "magnetic_order": "none"}, "measured": ["Measured at an unlisted temperature: a = 11.354 Å, b = 3.991 Å and c = 11.188 Å (Kyono and Kimata, American Mineralogist 89, 932, 2004; COD 9003474). The relaxed volume is 2.9% smaller. In the measured cell, the relaxed fractional coordinates put every atom within 0.05 Å of its measured place."], "notes_on_the_results": {"notes": ["Relaxed Bi₂S₃: space group Pnma, 20 atoms in the primitive cell, 24.61 Å³ per atom, 6.94 g/cm³", "Neighbours: Bi1 has 6 S (3 at 2.65 to 2.66 and 3 at 3.01 to 3.02 Å) [1 more S at 3.44 Å]. Bi2 has 7 S (5 at 2.58 to 2.93 and 2 at 3.30 Å). S1 has 5 Bi (1 at 2.58, 2 at 2.93 and 2 at 3.02 Å). S2 has 3 Bi (1 at 2.66 and 2 at 2.72 Å). S3 has 5 Bi (2 at 2.65, 1 at 3.01 and 2 at 3.30 Å, the nearest two 96° apart). The shortest Bi–Bi distance is 3.95 Å.", "The strongest bonds, judged by their lengths, form layers, and the shortest contact between those is Bi–S at 3.30 Å.", "Formation energy: −0.382 eV per atom, from rhombohedral Bi (space group R-3m) and orthorhombic S₈ (space group Fddd).", "Magnetism: no moments.", "r²SCAN had relaxed the crystal to 26.06 Å³ per atom.", "Band gap (HSEsol): 1.97 eV, indirect, from a point near k = (0.36, 0, 0) to a point near k = (0, 0, 0.19). At their nearest, the two edges' k-points lie 0.22 Å⁻¹ apart. The least direct gap is 1.98 eV, at a point near k = (0, 0, 0.22). Spin–orbit coupling, which is left out, may narrow this gap. In our tests on 266 insulators with bismuth, pooled over methods from PBE and r²SCAN to hybrids and G₀W₀, it took 0.45 eV off the gap in the median, and up to 1.7. On this structure r²SCAN's gap is 1.71 eV, and its least direct gap is 1.74 eV. Here k is in the reciprocal axes of the conventional cell."]}, "run_times": {"this_calculation": ["r²SCAN single point, 5 runs (20 atoms): from 13 s (12 k-points) to 64 s (20 k-points, spin-polarised) on 4 vCPUs (Intel Xeon), summing to 2.6 min.", "r²SCAN relaxation, 3 runs (20 atoms): from 22 s (84 k-points, 2 steps) to 2.5 min (90 k-points, 8 steps) on 16 vCPUs (Intel Xeon), summing to 3.5 min.", "r²SCAN relaxation (20 atoms, 12 k-points, 6 steps): 2.2 min on 4 vCPUs (Intel Xeon).", "HSEsol relaxation (20 atoms, 12 k-points, 8 steps): 23 min on 16 vCPUs (Intel Xeon).", "HSEsol single point (20 atoms, 12 k-points): 77 s on 16 vCPUs (Intel Xeon).", "r²SCAN single point with band energies, 3 runs (20 atoms, 20 k-points): from 15 s (bands at 57 k-points) to 27 s (bands at 65 k-points) on 16 vCPUs (Intel Xeon), summing to 67 s.", "HSEsol single point with band energies (20 atoms, 24 k-points, bands at 5 k-points): 2.3 min on 32 vCPUs (Intel Xeon).", "Together these used 9.3 vCPU-hours."]}}